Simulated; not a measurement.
{"molecule": "AlMe(SiMe3)", "what": "The cross section and rate for the ionisation of methyl(trimethylsilyl)aluminium by electrons, with its polarisability, in the gas", "formula": "C4H12AlSi", "ligands": {"Me": "methyl", "SiMe3": "trimethylsilyl"}, "about": "Each species is calculated as one molecule in vacuum, in its lowest form found. Molecules are chosen to fill series, and some have never been made.", "series": ["The ions of MMe(SiMe3), in the gas", "The ions of Al(SiMe3)X, in the gas", "The ions of AlMeX, in the gas"], "method": {"structure": "The lowest form found of the neutral, a doublet, from starts that the learned potential OrbMol-v2 proposed. It was relaxed in ωB97X-D3(BJ), in PySCF.", "cross_section": "The binary-encounter-Bethe (BEB) model of Kim and Rudd (Phys. Rev. A 50, 3954), a formula with no fitted constant, on the binding and kinetic energies of Hartree–Fock orbitals from PySCF 2.15.1. Those are in def2-TZVP. The level with the largest share (96%) of the orbital that ωB97X-D3(BJ)'s ion lacks is moved to ωB97M-V's vertical ionisation energy, as is any that lies above that, and the others keep Hartree–Fock's energies, which are often too deep. The rates depend strongly on those levels, so they're rougher than the peak. It's the total over all the ions that a collision gives, but leaves out excitation followed by autoionisation. Orbitals of like energies are listed together. Atoms beyond Ne have that basis uncontracted, and SBKJC core potentials, after Huo and Kim (Chem. Phys. Lett. 319, 576). Ionisation from those cores is left out.", "on_G₀W₀'s_levels": "The same sum, on ωB97X-D3(BJ)'s orbitals in that basis, with their binding energies from PySCF's G₀W₀ (density-fitted, by analytic continuation), and with no level moved. Each estimates a band of the photoelectron spectrum, without spin–orbit coupling, though beyond about 20 eV a real band often breaks up into satellites. Levels that DFT puts deeper than 40 eV only keep DFT's energies, and are marked so. A level's make-up is Löwdin's, in the free atoms' orbitals. Each spin has levels of its own, which only roughly stand for the ion's multiplets.", "dipole_and_polarisability": "ωB97M-V without its VV10 term, in PySCF, with all electrons in x2c-TZVPPall and diffuse functions. The polarisability is the electronic part alone, from the dipole in small static fields."}, "checks_against_measurements": ["On 13 measured peak cross sections of main-group molecules (etchants, CO2 and halides of Si, Ga, Ge and Sn), BEB on Hartree–Fock's levels is off by a mean of 1.54 Å² (20.6%), and it misses the limits that were set beforehand (20% in values, 50% in their differences, and 85% of those with the right sign). Its mean signed error is -9.8%, and its largest is 3.71 Å². Its differences between related molecules are 38% off, and 10 of the 11 that are clearly not zero have the right sign. On those 13, BEB on G₀W₀'s levels is off by 22.7%, and misses the limits too. On 7 more (alcohols, oxides of nitrogen and C2H2), which are too few to judge, the two are off by 12.5% and 20.6%, or 16.1% and 19.5% with a rough value for SiMe4.", "The rates, and the cross sections away from the peak, aren't checked.", "On 240 measured photoelectron bands up to 20 eV, of 50 small closed-shell molecules with no metal (matched in order), G₀W₀ is off by a mean of 0.24 eV (1.6%) and at most 1.0 eV, which passes the limit of 3% that was set beforehand. On 58 measured first bands of closed shells, many with heavy atoms, G₀W₀ is off by a mean of 0.15 eV (1.3%) and at most 0.5 eV, which passes the limit of 3% that was set beforehand. Radicals' aren't checked.", "On 16 measured polarisabilities (of hydrides, halides, three metallocenes and OsO4), ωB97M-V is off by a mean of 0.31 Å³ (3.6%), which passes the limit of 6% that was set beforehand, as do its trends. It had no case like this one, so this counts as unchecked."], "vertical_ionisation_energy_eV": {"ωB97M-V": 6.32, "PBE0-D3(BJ)": 6.5, "r²SCAN-D4": 6.53, "B2GP-PLYP-D3(BJ)": 6.42, "CCSD(T)": 6.48}, "Hartree–Fock_orbitals_[binding_eV,kinetic_eV,electrons]": [[7.1, 12.5, 1, "moved to the ionisation energy"], [9.0, 19.4, 1], [9.7, 21.1, 1], [11.6, 28.1, 4], [12.4, 19.5, 1], [13.3, 17.8, 1], [14.4, 25.6, 6], [14.6, 25.2, 4], [15.2, 23.9, 4], [15.5, 22.1, 2], [17.0, 17.5, 2], [24.9, 32.6, 6], [26.1, 28.3, 2], [304.7, 435.9, 8]], "BEB_cross_section_Å²": {"8 eV": 0.577, "10 eV": 1.3, "12 eV": 2.23, "15 eV": 4.16, "20 eV": 8.76, "30 eV": 14.6, "50 eV": 18.7, "70 eV": 19.1, "100 eV": 18.0, "200 eV": 13.6, "500 eV": 7.71, "1000 eV": 4.6}, "its_peak": {"eV": 64, "Å²": 19.2}, "BEB_rate_coefficient_for_Maxwellian_electrons_m³_per_s": {"kT = 2 eV": {"value": 1.6e-15, "with_the_methods'_highest_and_lowest_ionisation_energies": [1.4e-15, 1.6e-15]}, "kT = 3 eV": {"value": 7.8e-15, "with_the_methods'_highest_and_lowest_ionisation_energies": [7.3e-15, 7.8e-15]}, "kT = 5 eV": {"value": 3.6e-14, "with_the_methods'_highest_and_lowest_ionisation_energies": [3.5e-14, 3.6e-14]}, "kT = 10 eV": {"value": 1.6e-13, "with_the_methods'_highest_and_lowest_ionisation_energies": [1.5e-13, 1.6e-13]}}, "on_G₀W₀'s_levels": {"G₀W₀_levels_[binding_eV,kinetic_eV,electrons,make-up]": [[6.8, 13.0, 1, "57% Al 3p"], [8.7, 20.9, 1, "32% C 2p, 27% Si 3p"], [9.2, 22.1, 1, "38% C 2p, 23% Si 3p"], [10.8, 28.6, 4, "68% C 2p"], [11.8, 19.1, 1, "56% C 2p, 28% Al 3s"], [12.4, 17.9, 1, "50% C 2p, 33% Al 3s"], [13.6, 26.2, 7, "59% C 2p, 38% H 1s"], [13.8, 25.5, 3, "59% C 2p, 37% H 1s"], [14.3, 23.8, 5, "58% C 2p, 33% H 1s"], [14.6, 22.0, 1, "56% C 2p, 30% H 1s"], [15.5, 17.6, 2, "48% C 2p, 28% Si 3s"], [21.9, 33.4, 6, "51% C 2s, 38% H 1s"], [22.8, 28.3, 2, "48% C 2s, 32% H 1s"], [278.8, 435.5, 8, "99% C 1s", "DFT's"]], "BEB_cross_section_Å²": {"8 eV": 0.329, "10 eV": 1.08, "12 eV": 2.2, "15 eV": 4.73, "20 eV": 9.9, "30 eV": 16.4, "50 eV": 20.6, "70 eV": 20.9, "100 eV": 19.6, "200 eV": 14.7, "500 eV": 8.3, "1000 eV": 4.95}, "its_peak": {"eV": 62, "Å²": 21.0}, "BEB_rate_coefficient_for_Maxwellian_electrons_m³_per_s": {"kT = 2 eV": 1.4e-15, "kT = 3 eV": 7.7e-15, "kT = 5 eV": 3.9e-14, "kT = 10 eV": 1.7e-13}, "agreement": "Its first level, at 6.82 eV, is 8% above ωB97M-V's vertical ionisation energy. Its peak is 10% above that on Hartree–Fock's levels, and its rate at kT = 3 eV is 1% below theirs."}, "in_ωB97M-V": {"dipole_moment_D": 0.46, "mean_polarisability_Å³": 19.1}, "atoms_in_ωB97X-D3(BJ)_Å": "Al 0.000 0.000 0.000; C 1.138 1.589 0.257; H 1.748 1.758 -0.649; H 1.819 1.544 1.120; H 0.497 2.483 0.376; C -2.736 -1.389 -1.944; Si -1.501 0.028 -1.960; C -2.451 1.656 -2.018; C -0.459 -0.103 -3.526; H -3.383 -1.356 -2.836; H -2.222 -2.363 -1.931; H -3.384 -1.343 -1.054; H -3.097 1.693 -2.911; H -1.766 2.517 -2.059; H -3.096 1.779 -1.133; H 0.108 -1.048 -3.557; H -1.105 -0.070 -4.420; H 0.262 0.727 -3.601", "run_times": ["ωB97X-D3(BJ) relaxations of a neutral species, with its vibrations, and its single points in four functionals and with spin–orbit coupling, and its ions at that structure, its Hartree–Fock orbitals and its dipole in small fields, in PySCF (18 atoms): 856 s on 8 vCPUs (AMD EPYC).", "ωB97X-D3(BJ) single points of a neutral and its cation, with the neutral's Hartree–Fock orbitals and G0W0 levels, in PySCF (18 atoms): 131 s on 4 vCPUs (Intel Xeon)."]}